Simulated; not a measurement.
{"formula": "Sc4Ga3Ge", "space_group": "Pmm2", "property": "magnetic ground state among collinear orders", "method": {"name": "r²SCAN", "program": "dft", "known_error": "On metals with no moment on V to Ni or in an f shell in our tests, it told rightly whether a magnet has a net moment or is an antiferromagnet in 4 of 7, gave moments to 7 of 18 that have no magnetic order, and made weak magnets' moments several times too large. Its competing phases and elements may have used any of our builds. Put on one zero, their energies agreed within 0.13 meV per atom in nine of ten, but about one magnetic run in fifty ended in another state."}, "notes": ["The moments are spins alone, and a site's is that within a sphere whose radius is about 0.4 of its atom's shortest bond.", "A label such as Sc1 counts that element's sites, in the structure's order.", "The polarisation is averaged over about 0.1 eV."], "caution": "Some of these results are doubtful; see the notes after them.", "values": {"magnetic_order": "ferromagnetic", "kind_of_order_is_decided_in_this_method": false, "net_moment_μB_per_formula_unit": 0.45, "magnetisation_T": 0.033, "site_moments_μB": {"Sc1": 0.06, "Sc2": 0.05, "Sc3": 0.06, "Sc4": 0.05}, "spin_polarisation_at_fermi_level_percent": 1}, "structure": {"cell": {"a": 3.824, "b": 4.056, "c": 10.145}, "sites": [["Sc", "1a", 0, 0, 0], ["Sc", "1b", 0, 0.5, 0.5004], ["Sc", "1c", 0.5, 0, 0.2752], ["Sc", "1d", 0.5, 0.5, 0.7763], ["Ga", "1a", 0, 0, 0.7205], ["Ga", "1b", 0, 0.5, 0.2212], ["Ga", "1c", 0.5, 0, 0.5572], ["Ge", "1d", 0.5, 0.5, 0.0544]], "relaxed_in": "r²SCAN", "starting_structure": "a calculated one from the Alexandria database"}, "ground_state": {"method": "r²SCAN", "program": "dft", "energy_above_hull_meV_per_atom": 3}, "notes_on_the_results": {"notes": ["The magnetic order is undecided, since the lowest states are too close to rank with confidence. One of them has no moments, and the values are for another. DFT often gives a metal weak moments that the real one lacks, so this one's may not be real.", "This is the lowest state found from eight collinear starts. With the two compared states relaxed and with the full k-points, the best other state, which has no moments, lies 0.7 meV per Sc higher."]}}